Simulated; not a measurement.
{"formula": "VAsO2", "space_group": "C2/m", "property": "plasma frequency and Fermi velocity", "method": {"name": "r²SCAN+U (U = 1 eV on V)", "program": "The DFT code and BoltzTraP2 26.3.1", "known_error": "In our tests on 28 metals, its plasma frequencies missed the measured ones by 13% in the median and were mostly too high, most of all in the magnets Fe and FeSn, at 1.7 and 2.6 times the measured."}, "notes": ["BoltzTraP2 interpolated the bands from 7755 irreducible k-points. The sums over the Fermi surface are at 300 K, without spin–orbit coupling. The plasma frequency is Drude's, unscreened. All electrons are taken to have one mean free path λ, which isn't calculated. Correlations that make electrons heavier are left out.", "These figures depend on the U, and this method can leave a real Mott insulator metallic.", "These are the figures of the magnetic order that is given, and can change much with that order.", "The remaining notes are on the crystal's structure and ground state.", "r²SCAN+U can choose the wrong magnetic order, or give one to a crystal that really has none.", "With a U, an order of the d orbitals can distort a crystal far more than it really does."], "caution": "The crystal's structure or ground state is in some doubt; see the notes after the results.", "structure": {"cell": {"a": 5.253, "b": 2.967, "c": 6.52, "beta": 104.53}, "sites": [["V", "2a", 0, 0, 0], ["As", "2d", 0, 0.5, 0.5], ["O", "4i", 0.3916, 0, 0.166]], "relaxed_in": "r²SCAN+U (U = 1 eV on V)", "starting_structure": "a calculated one from the Alexandria database"}, "values": {"plasma_frequency_eV": 5.78, "rms_fermi_velocity_1e5_m_per_s": 8.11, "resistivity_times_mean_free_path_1e-16_ohm_m2": 15.5, "lowest_plasma_frequency_eV": 0.96, "highest_plasma_frequency_eV": 7.27, "resistivity_times_mean_free_path_along_best_axis_1e-16_ohm_m2": 10.0, "resistivity_times_mean_free_path_along_worst_axis_1e-16_ohm_m2": 146}, "ground_state": {"method": "r²SCAN+U", "program": "dft", "energy_above_hull_meV_per_atom": 218, "magnetic_order": "antiferromagnetic"}, "notes_on_the_results": {"notes": ["The plasma frequency is 7.27 eV along b, 6.81 along a and 0.96 normal to the ab plane, with a root mean square of 5.78. On their own k-mesh, these sums have 0.24 states per eV and atom at the Fermi level.", "The resistivity times λ is 10.0 × 10⁻¹⁶ Ω m² along b, 11.4 along a and 146 normal to the ab plane, with a harmonic mean of 15.5.", "The remaining notes are on the crystal's structure and ground state.", "The crystal's relaxation began in space group R-3m with 4 atoms in the primitive cell, and didn't keep that symmetry.", "The crystal comes out as a metal with its U, which suits insulators: a U favours moments, and an order of charges or orbitals that would open a gap can be missed."]}, "run_times": {"this_property": ["r²SCAN+U single point with band energies, 23 runs (16 atoms, 1,568 k-points, spin-polarised): from 77 s (bands at 116 k-points) to 2.0 min (bands at 705 k-points) on 16 vCPUs (AMD EPYC), summing to 36 min.", "BoltzTraP2, band interpolation and Boltzmann transport, 4 runs (16 atoms, 14 bands): from 16 s (343 irreducible k-points) to 57 s (2,599 irreducible k-points) on 4 vCPUs (AMD EPYC), summing to 1.8 min.", "BoltzTraP2, band interpolation and Boltzmann transport (16 atoms, 14 bands, 7,755 irreducible k-points): 2.6 min on 32 vCPUs (AMD EPYC).", "Together these used 11 vCPU-hours."]}}